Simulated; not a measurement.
{"formula": "Sr3Cu2Ge4", "space_group": "C2/m", "property": "electric field gradients and quadrupole couplings", "method": {"name": "r²SCAN", "program": "dft", "known_error": "In our tests on 74 crystals, 83 quadrupole couplings of various elements lay typically 10% from the measured ones, and within 25% four times in five, though small ones can be far off."}, "notes": ["The gradients are for atoms at rest. Vzz is the tensor's principal value of largest size. A coupling is the size of eQVzz/h, for the isotope's tabulated quadrupole moment Q (Stone, IAEA, INDC(NDS)-0833, 2021). A site's number counts its element's sites in the structure's order."], "caution": "Some of these results are doubtful; see the notes after them.", "structure": {"cell": {"a": 11.858, "b": 4.175, "c": 8.683, "beta": 95.96}, "sites": [["Sr", "2a", 0, 0, 0], ["Sr", "4i", 0.3358, 0, 0.3361], ["Cu", "4i", 0.3912, 0, 0.7183], ["Ge", "4i", 0.0567, 0, 0.3861], ["Ge", "4i", 0.2822, 0, 0.9335]], "relaxed_in": "r²SCAN", "starting_structure": "a calculated one from the Alexandria database"}, "values": {"sites": {"Sr1": {"Vzz_1e21_V_per_m2": 1.64, "asymmetry": 0.84, "isotope": "87Sr", "quadrupole_coupling_size_MHz": 12.1, "highest_NQR_line_MHz": 1.9}, "Sr2": {"Vzz_1e21_V_per_m2": -1.69, "asymmetry": 0.2, "isotope": "87Sr", "quadrupole_coupling_size_MHz": 12.5, "highest_NQR_line_MHz": 2.08}, "Cu": {"Vzz_1e21_V_per_m2": 4.82, "asymmetry": 0.06, "Vzz_axis": "at 89° to its shortest bond (to Ge)", "isotope": "63Cu", "quadrupole_coupling_size_MHz": 25.7, "highest_NQR_line_MHz": 12.8}, "Ge1": {"Vzz_1e21_V_per_m2": -5.09, "asymmetry": 0.95, "isotope": "73Ge", "quadrupole_coupling_size_MHz": 24.1, "highest_NQR_line_MHz": 3.71}, "Ge2": {"Vzz_1e21_V_per_m2": 7.78, "asymmetry": 0.27, "isotope": "73Ge", "quadrupole_coupling_size_MHz": 36.9, "highest_NQR_line_MHz": 6.11}}}, "ground_state": {"method": "r²SCAN", "program": "dft", "energy_above_hull_meV_per_atom": 1, "magnetic_order": "none"}, "notes_on_the_results": {"notes": ["By Löwdin's projections, Cu's d orbitals hold 9.71 electrons, and dxy + dx²−y² − (dxz + dyz)/2 − dz² is −0.05, with z along the axis of Vzz. These counts move charge from anions to cations, so they compare only between sites with like neighbours, and to about 0.03 electron. A positive imbalance makes Vzz more positive, but uneven p orbitals, which aren't counted, often outweigh it.", "At Sr1, Sr2, Ge1 and Ge2, a coarser mesh of k-points may change the gradient by up to a quarter, or by 0.04 × 10²¹ V/m² where it is small.", "Where the asymmetry is near 1, Vzz's sign and axis say little."]}, "run_times": {"this_property": ["r²SCAN single point with electric field gradients, 2 runs (9 atoms): 16 s (960 k-points) and 39 s (1,920 k-points) on 16 vCPUs (AMD EPYC).", "r²SCAN single point (9 atoms, 432 k-points): 19 s on 16 vCPUs (AMD EPYC).", "Together these used 20 vCPU-minutes."]}}